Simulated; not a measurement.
{"formula": "Er(SeO3)Cl", "space_group": "Pnma", "property": "electric field gradients and quadrupole couplings", "method": {"name": "r²SCAN", "program": "our DFT code", "known_error": "In our tests on 74 crystals, 83 quadrupole couplings of various elements lay typically 10% from the measured ones, and within 25% four times in five, though small ones can be far off."}, "notes": ["The gradients are for atoms at rest. Vzz is the tensor's principal value of largest size. A coupling is the size of eQVzz/h, for the isotope's tabulated quadrupole moment Q (Stone, IAEA, INDC(NDS)-0833, 2021). A site's number counts its element's sites in the structure's order.", "Any hyperfine field from the 4f moments of Er is left out.", "The remaining notes are on the crystal's structure and ground state.", "Er is calculated as trivalent, with its 4f electrons held in the core, so their moment and levels are left out. Its PAW file is pslibrary's, regenerated with an added f projector that was set by agreement with VASP.", "The gap in r²SCAN is usually too narrow, but the 4f levels that are left out, above all Pr's and Tb's, can really lie inside a wide gap, and make the real one narrower still."], "structure": {"cell": {"a": 7.248, "b": 6.869, "c": 8.715}, "sites": [["Er", "4c", 0.1014, 0.25, 0.0386], ["Se", "4c", 0.2107, 0.25, 0.6331], ["Cl", "4c", 0.4332, 0.25, 0.1856], ["O", "4c", 0.2501, 0.25, 0.8222], ["O", "8d", 0.1397, 0.572, 0.0693]], "relaxed_in": "r²SCAN", "starting_structure": "a measured one from the Crystallography Open Database"}, "values": {"sites": {"Er": {"Vzz_1e21_V_per_m2": null}, "Se": {"Vzz_1e21_V_per_m2": -36.0, "asymmetry": 0.17}, "Cl": {"Vzz_1e21_V_per_m2": 5.62, "asymmetry": 0.31, "Vzz_axis": "at 18° to its shortest bond (to Er)", "isotope": "35Cl", "quadrupole_coupling_size_MHz": 11.1, "highest_NQR_line_MHz": 5.64}, "O1": {"Vzz_1e21_V_per_m2": 13.2, "asymmetry": 0.16, "isotope": "17O", "quadrupole_coupling_size_MHz": 8.15, "highest_NQR_line_MHz": 2.43}, "O2": {"Vzz_1e21_V_per_m2": 13.3, "asymmetry": 0.1, "isotope": "17O", "quadrupole_coupling_size_MHz": 8.23, "highest_NQR_line_MHz": 2.46}}}, "ground_state": {"method": "r²SCAN", "program": "our DFT code", "energy_above_hull_meV_per_atom": 0, "magnetic_order_without_4f_moments": "none"}, "notes_on_the_results": {"notes": ["In 10²¹ V/m², Vzz comes out as −13.3 (asymmetry 0.37) at Er. That isn't given as a value, since the 4f electrons are frozen as a round shell, which leaves out their own gradient.", "By Löwdin's projections, Cl's p orbital along the axis of Vzz holds 1.77 electrons, and the two across it 1.89 each on average. These counts move charge from anions to cations, so they compare only between sites with like neighbours, and to about 0.03 electron. In our tests an imbalance of under 0.2 electron followed the gradient poorly."]}, "run_times": {"this_property": ["Our DFT code, r²SCAN single point with electric field gradients (24 atoms, 96 k-points): 11 s on 16 vCPUs (AMD EPYC).", "Our DFT code, r²SCAN single point (24 atoms, 96 k-points): 17 s on 16 vCPUs (AMD EPYC).", "Together these used 7.5 vCPU-minutes."]}}